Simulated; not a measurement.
{"material": "amorphous Nb₇₄Te₂₆ oxide", "family": "optical oxide films and glasses", "design": {"base": "Nb", "second": "Te", "second_percent": 26, "third": null, "third_percent": 0, "fourth": null, "fourth_percent": 0}, "nominal_atomic_percent": {"Nb": 21.96, "O": 70.33, "Te": 7.72}, "method": "One cell of this glass, which learned potentials quenched from the melt and DFT then relaxed. One cell's values scatter about the glass's. Springs kept the hot anions from pairing. So fast a quench leaves more disorder than a real glass has, and the composition may really crystallise or unmix. VASP then calculated the cells in r²SCAN+rVV10 at one k-point, without spin. A cell counts as relaxed if no force is over 0.15 eV/Å. A learned potential proposes how the ions follow a strain or a field, and directions in which it slides are pinned. That can leave one cell's modulus a fifth too high. The moduli are Voigt's averages, an upper bound. Neighbours are counted within 1.32 times the cation's usual distance to its three nearest anions, and their means are over the cations. The mean bond length averages each kind of bond's median. The formation energy is from the elements' crystals and molecules, whose runs had their own cutoff and k-meshes, with no correction. The electrons' responses are plain r²SCAN's. The spectrum is of independent electrons on a finer mesh, with the empty bands raised by HSE06's shift. Tauc's line is fitted where α is 30,000 to 200,000 per cm, and no gap is given where it ends well below the cells' lowest transitions. The index is at 633 nm, from ε∞ in a finite field, with that spectrum's dispersion.", "check_against_measurements": {"summary": "Against measurements on dense films and bulk glasses of oxides and oxynitrides, this method's mean error, and its root-mean-square error in a change, were: density 1% low and 5% (45 cases); Young's modulus 18% low and 21% (29 cases); index 1% high and 3% (34 cases); dielectric constant κ 3% low and 37% (76 cases); Tauc gap 13% low and 23% (31 cases, and 1 with no value). Over amorphous materials of all sorts, they were 1% high and 2% for 50 bond lengths, and 1% high and 13% for 53 coordination numbers. No formation energy or thermal conductivity was compared.", "properties": {"density": {"bar": "met", "least_change_taken_as_resolved": "12%"}, "Young's modulus": {"bar": "missed, with an error in a change of 21% (23% among films), against a bar of 11% and 64% for predicting no change", "least_change_taken_as_resolved": "26%"}, "refractive index": {"bar": "missed, with an error in a change of 4.1% among films, against a bar of 3.5% and 19% for predicting no change", "least_change_taken_as_resolved": "7%"}, "dielectric constant κ": {"bar": "missed, with an error in a change of 37% (45% among films), against a bar of 15% and 90% for predicting no change", "least_change_taken_as_resolved": "57%"}, "Tauc gap": {"bar": "missed, with an error in a change of 23%, against a bar of 9% and 39% for predicting no change", "least_change_taken_as_resolved": "26%"}, "mean bond length": {"bar": "missed, with an error in a change of 2.7% among films, against a bar of 2% and 22% for predicting no change", "least_change_taken_as_resolved": "4%"}, "mean coordination number": {"bar": "missed, with an error in a change of 13% (15% among films), against a bar of 10% and 69% for predicting no change", "least_change_taken_as_resolved": "17%"}}}, "atoms_in_the_cell": {"Nb": 22, "O": 71, "Te": 8}, "density_g_per_cm3": 4.833, "youngs_modulus_gpa": 69.915, "mean_coordination": 5.267, "mean_bond_length_angstrom": 1.956, "formation_energy_ev_per_atom": -2.436, "bulk_modulus_gpa": 43.673, "shear_modulus_gpa": 28.347, "failures": [], "structure_from_the_learned_potential": {"cubic_cell_side_angstrom": 11.229, "positions_angstrom": {"Nb": [[8.028, 4.814, 6.702], [1.069, 9.586, 3.352], [7.51, 4.098, 3.875], [3.993, 0.556, 7.21], [0.866, 1.78, 7.354], [1.092, 3.294, 0.977], [10.636, 8.581, 0.834], [5.896, 9.478, 5.807], [3.125, 7.899, 7.446], [3.511, 3.207, 9.515], [2.321, 0.441, 10.215], [2.315, 4.753, 6.247], [8.58, 7.853, 8.378], [4.377, 8.111, 3.314], [6.961, 1.364, 0.52], [9.503, 1.822, 2.809], [6.364, 6.11, 1.802], [7.648, 9.606, 2.812], [5.808, 5.867, 9.514], [6.26, 10.115, 9.347], [6.779, 2.38, 8.363], [9.408, 5.323, 1.363]], "O": [[5.282, 7.875, 5.028], [8.939, 8.86, 1.668], [2.355, 0.727, 6.333], [3.055, 4.118, 7.846], [9.133, 3.694, 2.544], [9.038, 4.613, 5.184], [2.471, 1.657, 8.554], [6.026, 0.002, 10.805], [2.419, 10.912, 2.971], [1.155, 1.399, 11.195], [3.129, 3.899, 4.738], [2.618, 8.395, 3.854], [9.414, 4.619, 8.088], [0.801, 5.535, 7.518], [10.499, 0.73, 7.13], [1.347, 8.162, 6.667], [4.173, 9.048, 1.587], [1.062, 8.004, 1.683], [7.717, 5.349, 0.494], [4.071, 1.534, 3.98], [3.766, 1.611, 10.611], [10.109, 6.846, 0.316], [11.198, 1.989, 2.147], [7.635, 2.288, 3.821], [7.483, 9.485, 4.771], [7.946, 2.722, 7.034], [11.147, 8.199, 4.271], [4.916, 4.201, 10.141], [0.325, 10.684, 4.782], [10.559, 4.026, 0.489], [7.94, 9.406, 9.693], [6.628, 4.521, 8.299], [6.49, 8.015, 2.517], [4.88, 2.218, 7.916], [4.975, 10.101, 3.82], [10.687, 6.026, 2.702], [2.69, 2.477, 1.93], [8.753, 1.247, 1.159], [10.1, 7.025, 8.808], [5.427, 6.437, 0.112], [2.024, 3.699, 10.468], [1.037, 3.111, 6.125], [6.575, 9.077, 7.503], [2.555, 8.221, 9.15], [10.122, 1.682, 4.713], [6.786, 10.899, 1.941], [2.582, 10.027, 11.109], [5.07, 8.828, 10.178], [0.156, 2.982, 8.628], [6.91, 0.471, 8.369], [6.553, 4.57, 5.475], [4.453, 6.449, 2.562], [9.752, 9.466, 7.771], [11.179, 10.136, 2.004], [3.272, 6.34, 6.299], [10.741, 9.462, 10.426], [7.402, 6.881, 9.482], [0.968, 5.784, 5.059], [6.049, 4.491, 2.665], [4.629, 6.744, 8.455], [4.129, 10.871, 8.797], [8.128, 6.77, 6.878], [0.855, 11.104, 8.838], [8.085, 5.923, 2.853], [5.448, 0.121, 6.1], [5.807, 2.183, 1.503], [1.624, 5.256, 0.945], [1.073, 4.002, 2.992], [3.91, 9.4, 6.707], [7.346, 2.449, 10.164], [9.058, 11.024, 3.398]], "Te": [[10.203, 10.785, 9.049], [11.176, 7.163, 5.864], [11.003, 4.925, 8.992], [4.257, 0.212, 2.618], [9.774, 11.165, 5.306], [2.24, 2.43, 3.804], [3.495, 8.324, 11.105], [1.352, 5.982, 2.684]]}}, "structure_relaxed_by_dft": {"cubic_cell_side_angstrom": 11.301, "positions_angstrom": {"Nb": [[8.09, 4.813, 6.743], [1.07, 9.615, 3.339], [7.575, 4.143, 3.898], [4.006, 0.54, 7.298], [0.892, 1.773, 7.384], [1.095, 3.3, 0.968], [10.687, 8.658, 0.83], [5.912, 9.595, 5.844], [3.173, 7.971, 7.503], [3.537, 3.218, 9.576], [2.35, 0.435, 10.269], [2.331, 4.786, 6.303], [8.664, 7.88, 8.426], [4.416, 8.172, 3.337], [6.976, 1.368, 0.543], [9.557, 1.86, 2.822], [6.423, 6.18, 1.823], [7.702, 9.694, 2.823], [5.85, 5.92, 9.571], [6.328, 10.175, 9.402], [6.799, 2.414, 8.438], [9.486, 5.371, 1.379]], "O": [[5.259, 7.978, 5.077], [8.99, 8.943, 1.67], [2.381, 0.733, 6.388], [3.039, 4.094, 7.892], [9.183, 3.735, 2.554], [9.096, 4.644, 5.206], [2.484, 1.656, 8.615], [6.099, 11.282, 10.873], [2.41, 10.954, 2.962], [1.186, 1.412, 11.256], [3.113, 3.924, 4.76], [2.638, 8.429, 3.818], [9.525, 4.617, 8.084], [0.816, 5.532, 7.577], [10.619, 0.687, 7.15], [1.401, 8.189, 6.695], [4.225, 9.116, 1.576], [1.028, 8.062, 1.725], [7.795, 5.415, 0.52], [4.034, 1.525, 3.994], [3.789, 1.629, 10.674], [10.176, 6.915, 0.346], [11.24, 2.02, 2.111], [7.706, 2.327, 3.855], [7.482, 9.582, 4.777], [7.981, 2.737, 7.102], [11.255, 8.235, 4.321], [4.935, 4.24, 10.176], [0.331, 10.735, 4.778], [10.642, 4.078, 0.513], [8.008, 9.469, 9.724], [6.686, 4.56, 8.36], [6.534, 8.076, 2.555], [4.895, 2.224, 8.009], [4.954, 10.19, 3.841], [10.77, 6.057, 2.72], [2.676, 2.514, 1.963], [8.762, 1.263, 1.205], [10.146, 7.023, 8.893], [5.503, 6.475, 0.113], [2.035, 3.707, 10.536], [1.035, 3.112, 6.166], [6.609, 9.173, 7.524], [2.59, 8.308, 9.178], [10.205, 1.66, 4.709], [6.804, 10.978, 1.974], [2.621, 10.095, 11.182], [5.109, 8.901, 10.237], [0.158, 2.955, 8.688], [6.9, 0.485, 8.444], [6.618, 4.58, 5.509], [4.496, 6.516, 2.569], [9.871, 9.483, 7.833], [11.227, 10.203, 2.013], [3.3, 6.357, 6.381], [10.811, 9.537, 10.487], [7.423, 6.953, 9.521], [0.983, 5.822, 5.114], [6.107, 4.556, 2.689], [4.669, 6.814, 8.518], [4.106, 10.957, 8.904], [8.201, 6.775, 6.944], [0.876, 11.155, 8.899], [8.147, 5.987, 2.877], [5.465, 0.156, 6.156], [5.826, 2.21, 1.514], [1.629, 5.267, 0.967], [1.058, 4.019, 3.01], [3.943, 9.518, 6.791], [7.343, 2.448, 10.246], [9.117, 11.086, 3.418]], "Te": [[10.303, 10.829, 9.078], [11.287, 7.214, 5.908], [11.091, 4.882, 9.027], [4.23, 0.205, 2.639], [9.868, 11.216, 5.298], [2.233, 2.464, 3.833], [3.548, 8.41, 11.186], [1.355, 5.985, 2.701]]}}, "run_times": ["melt and quench on the learned potential PET-MAD-S 1.6 (with VASP's single points, to correct its pressure), 6 runs (98 to 101 atoms): 7,244 to 8,759 s each on 4 vCPUs (AMD EPYC).", "r²SCAN+rVV10 relaxation in VASP, 6 runs (98 to 101 atoms): 591 to 1,454 s each on 16 vCPUs (AMD EPYC, Intel Xeon).", "r²SCAN response to a field in VASP, 4 runs (98 to 101 atoms): 3,383 to 5,213 s each on 16 vCPUs (AMD EPYC).", "r²SCAN response to a field in VASP (again, by damped steps, as the Born charges had missed their sum rule), 2 runs (101 atoms): 5,573 to 8,773 s each on 16 vCPUs (AMD EPYC, Intel Xeon).", "r²SCAN+rVV10 force constants in VASP, 4 runs (98 to 101 atoms): 537 to 1,259 s each on 16 vCPUs (AMD EPYC, Intel Xeon).", "r²SCAN+rVV10 elastic constants in VASP, 6 runs (98 to 101 atoms): 1,009 to 1,679 s each on 16 vCPUs (AMD EPYC, Intel Xeon).", "HSE06 levels in VASP, 4 runs (98 to 101 atoms): 355 to 476 s each on 16 vCPUs (AMD EPYC).", "r²SCAN optical spectrum in VASP, 4 runs (98 to 101 atoms): 955 to 1,503 s each on 16 vCPUs (AMD EPYC, Intel Xeon)."]}